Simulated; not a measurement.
{"formula": "Cs3KBi2O5", "space_group": "Cm", "property": "refractive index and optical absorption", "method": {"name": "r²SCAN+rVV10 by independent particles, moved to HSE06's gap, without excitons, local fields, phonons or spin–orbit coupling", "program": "dft", "known_error": "In our tests on 54 crystals with direct gaps over 1.2 eV, it missed the refractive index measured below the gap by 3% on average, while Abbe numbers were about a quarter too high, and absorption near the edge was often only half the measured."}, "notes": ["If p, d or f levels of Bi form a band edge, spin–orbit coupling mixes them, which can brighten a weak or forbidden transition, though not one that parity forbids, and can shrink the spread between polarisations.", "The onsets share the error of HSE06's gap. In our tests on 150 semiconductors to which it gave 1 to 4 eV, HSE06 missed the measured gap by 0.3 eV on average, and was up to about 1 eV too narrow in ionic ones.", "The remaining notes are on the crystal's structure and ground state.", "Without spin–orbit coupling, a wide gap in r²SCAN+rVV10 of an oxide of Bi is typically within about 10% of the measured edge of absorption."], "caution": "Some of these results are doubtful; see the notes after them.", "values": {"refractive_index_at_long_wavelengths": 1.85, "electronic_permittivity": 3.44, "refractive_index_at_589_nm": 1.91, "refractive_index_at_589_nm_by_polarisation": {"at 10° from a": 1.86, "nearly perpendicular to the ab plane": 1.94, "along b": 1.94}, "birefringence_at_long_wavelengths": 0.068, "birefringence_at_589_nm": 0.078, "abbe_number": 19, "onset_of_direct_absorption_at_1_per_μm_eV": 3.86, "onset_above_band_gap_eV": 0.04, "onset_of_direct_absorption_at_10_per_μm_eV": 4.06, "direct_absorption_at_589_nm_per_μm": 0, "efficiency_of_an_ideal_solar_cell_0.5_μm_thick_by_direct_absorption_percent": 0.1}, "structure": {"cell": {"a": 10.547, "b": 6.718, "c": 8.143, "beta": 96.35}, "sites": [["Cs", "2a", 0, 0, 0], ["Cs", "2a", 0.332, 0, 0.2838], ["Cs", "2a", 0.658, 0, 0.6483], ["K", "2a", 0.6673, 0, 0.1453], ["Bi", "2a", 0.0043, 0, 0.4529], ["Bi", "2a", 0.3017, 0, 0.8061], ["O", "2a", 0.1128, 0, 0.6856], ["O", "4b", 0.0878, 0.2307, 0.3466], ["O", "4b", 0.2713, 0.2285, 0.9582]], "relaxed_in": "r²SCAN+rVV10", "starting_structure": "a calculated one from the Open Quantum Materials Database"}, "ground_state": {"method": "r²SCAN+rVV10", "program": "dft", "energy_above_hull_meV_per_atom": 50, "magnetic_order": "none"}, "notes_on_the_results": {"notes": ["Every transition is moved up by 0.83 eV, which makes the least direct gap 3.84 eV, as in HSE06. The band gap in HSE06 is 3.82 eV, and without phonons nothing is absorbed between the two.", "The transition across r²SCAN+rVV10's least direct gap, at Γ, is weak: its Kane energy 2|p|²/m is 0.37 eV, as a mean over polarisations. The first transition at that point whose mean Kane energy is 1 eV or more lies 2.48 eV higher.", "Some polarisation reaches 1 per μm at 3.84 eV, and at 3.93 eV all of them do, a spread of 0.10 eV. The first polarisation lies perpendicular to the ab plane and the last along b, 90° apart.", "Up to 11 eV, the mean ε₂, smoothed by 0.1 eV, has peaks of 2.7 at 4.9 eV, 3.4 at 6.7 eV, 4.4 at 7.6 eV and 2.7 at 8.8 eV.", "Spin–orbit coupling, which is left out, narrows the least direct gap by 0.11 eV, and may move the onsets by as much."]}, "run_times": {"this_property": ["HSE06 single point with band energies (11 atoms, 18 k-points, bands at 6 k-points): 16 s on 16 vCPUs (Intel Xeon).", "r²SCAN+rVV10 single point with independent-particle optics (11 atoms, 60 k-points, 30-point k-mesh for the optics, 101 bands, k·p interpolation between the k-points): 68 s on 4 vCPUs (Intel Xeon).", "r²SCAN+rVV10 single point with independent-particle optics (11 atoms, 60 k-points, 1 k-point for the optics, 23 empty bands): 52 s on 4 vCPUs (Intel Xeon).", "Together these used 12 vCPU-minutes."]}}